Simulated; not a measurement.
{"formula": "LaNiGa2", "space_group": "Cmmm", "property": "electric field gradients and quadrupole couplings", "method": {"name": "r²SCAN", "program": "our DFT code", "known_error": "In our tests on 74 crystals, 83 quadrupole couplings of various elements lay typically 10% from the measured ones, and within 25% four times in five, though small ones can be far off."}, "notes": ["The gradients are for atoms at rest. Vzz is the tensor's principal value of largest size. A coupling is the size of eQVzz/h, for the isotope's tabulated quadrupole moment Q (Stone, IAEA, INDC(NDS)-0833, 2021). A site's number counts its element's sites in the structure's order.", "The gradient at Ni is less sure than the known error says. In our repeats of gradients over 0.3 × 10²¹ V/m² that passed our other checks, our DFT code's and VASP's sizes differed by over a quarter at 17 of 48 sites of Ni and 12 of 44 of Ir, against 4% of all others."], "caution": "Some of these results are doubtful; see the notes after them.", "structure": {"cell": {"a": 4.237, "b": 17.577, "c": 4.242}, "sites": [["La", "4i", 0, 0.3587, 0], ["Ni", "4j", 0, 0.0712, 0.5], ["Ga", "2a", 0, 0, 0], ["Ga", "2c", 0.5, 0, 0.5], ["Ga", "4j", 0, 0.2093, 0.5]], "relaxed_in": "r²SCAN", "starting_structure": "a calculated one from the Materials Project"}, "values": {"sites": {"La": {"Vzz_1e21_V_per_m2": 4.22, "asymmetry": 0.16, "isotope": "139La", "quadrupole_coupling_size_MHz": 21.0, "highest_NQR_line_MHz": 4.5}, "Ni": {"Vzz_1e21_V_per_m2": -3.35, "asymmetry": 0.19, "isotope": "61Ni", "quadrupole_coupling_size_MHz": 13.1, "highest_NQR_line_MHz": 6.61}, "Ga1": {"Vzz_1e21_V_per_m2": 9.68, "asymmetry": 0.4, "Vzz_axis": "along a", "isotope": "69Ga", "quadrupole_coupling_size_MHz": 40.0, "highest_NQR_line_MHz": 20.5}, "Ga2": {"Vzz_1e21_V_per_m2": 9.76, "asymmetry": 0.26, "Vzz_axis": "along c", "isotope": "69Ga", "quadrupole_coupling_size_MHz": 40.4, "highest_NQR_line_MHz": 20.4}, "Ga3": {"Vzz_1e21_V_per_m2": -4.96, "asymmetry": 0.85, "Vzz_axis": "along b (towards a neighbouring Ni)", "isotope": "69Ga", "quadrupole_coupling_size_MHz": 20.5, "highest_NQR_line_MHz": 11.4}}}, "ground_state": {"method": "r²SCAN", "program": "our DFT code", "energy_above_hull_meV_per_atom": 0, "magnetic_order": "none"}, "notes_on_the_results": {"notes": ["By Löwdin's projections, Ga1's p orbital along the axis of Vzz holds 0.65 electrons, and the two across it 0.85 each on average; Ga2's p orbital along the axis of Vzz holds 0.65 electrons, and the two across it 0.85 each on average; Ga3's p orbital along the axis of Vzz holds 0.85 electrons, and the two across it 0.76 each on average. These counts move charge from anions to cations, so they compare only between sites with like neighbours, and to about 0.03 electron. So small an imbalance says little about the gradient.", "At La and Ni, a coarser mesh of k-points may change the gradient by up to a quarter, or by 0.04 × 10²¹ V/m² where it is small.", "Where the asymmetry is near 1, Vzz's sign and axis say little."]}, "run_times": {"this_property": ["Our DFT code, r²SCAN single point with electric field gradients, 2 runs (8 atoms): 19 s (1,200 k-points) and 27 s (2,560 k-points) on 16 vCPUs.", "Our DFT code, r²SCAN single point (8 atoms, 540 k-points): 20 s on 4 vCPUs (AMD EPYC).", "Together these used 14 vCPU-minutes."]}}